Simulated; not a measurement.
{"formula": "Mg6Ga5Al", "space_group": "Immm", "property": "electric field gradients and quadrupole couplings", "method": {"name": "r²SCAN", "program": "dft", "known_error": "In our tests on 74 crystals, 83 quadrupole couplings of various elements lay typically 10% from the measured ones, and within 25% four times in five, though small ones can be far off."}, "notes": ["The gradients are for atoms at rest. Vzz is the tensor's principal value of largest size. A coupling is the size of eQVzz/h, for the isotope's tabulated quadrupole moment Q (Stone, IAEA, INDC(NDS)-0833, 2021). A site's number counts its element's sites in the structure's order."], "caution": "Some of these results are doubtful; see the notes after them.", "values": {"sites": {"Mg1": {"Vzz_1e21_V_per_m2": 0.19, "asymmetry": 0.4, "isotope": "25Mg", "quadrupole_coupling_size_MHz": 0.892, "highest_NQR_line_MHz": 0.26}, "Mg2": {"Vzz_1e21_V_per_m2": null}, "Ga1": {"Vzz_1e21_V_per_m2": -3.27, "asymmetry": 0.34, "isotope": "69Ga", "quadrupole_coupling_size_MHz": 13.5, "highest_NQR_line_MHz": 6.89}, "Ga2": {"Vzz_1e21_V_per_m2": -4.65, "asymmetry": 0.22, "isotope": "69Ga", "quadrupole_coupling_size_MHz": 19.2, "highest_NQR_line_MHz": 9.7}, "Ga3": {"Vzz_1e21_V_per_m2": -1.85, "asymmetry": 0.36, "isotope": "69Ga", "quadrupole_coupling_size_MHz": 7.66, "highest_NQR_line_MHz": 3.91}, "Al": {"Vzz_1e21_V_per_m2": -0.49, "asymmetry": 0.0, "Vzz_axis": "along b", "isotope": "27Al", "quadrupole_coupling_size_MHz": 1.74, "highest_NQR_line_MHz": 0.521}}}, "structure": {"cell": {"a": 4.23, "b": 8.174, "c": 12.817}, "sites": [["Mg", "4g", 0, 0.2365, 0], ["Mg", "8l", 0, 0.2571, 0.3324], ["Ga", "2b", 0, 0.5, 0.5], ["Ga", "4i", 0, 0, 0.1741], ["Ga", "4j", 0.5, 0, 0.3457], ["Al", "2c", 0.5, 0.5, 0]], "relaxed_in": "r²SCAN", "starting_structure": "a calculated one from the Alexandria database"}, "ground_state": {"method": "r²SCAN", "program": "dft", "energy_above_hull_meV_per_atom": 50, "magnetic_order": "none"}, "notes_on_the_results": {"notes": ["In 10²¹ V/m², Vzz comes out as +0.1 (asymmetry 0.81) at Mg2. That isn't given as a value, since it changes much with the k-points.", "At Al, a coarser mesh of k-points changes the gradient by 14%.", "By Löwdin's projections, Al's p orbital along the axis of Vzz holds 1.08 electrons, and the two across it 0.81 each on average. These counts move charge from anions to cations, so they compare only between sites with like neighbours, and to about 0.03 electron. In our tests such counts followed large changes of a gradient, but not always those of about 10%.", "At Mg1, Ga1, Ga2 and Ga3, a coarser mesh of k-points may change the gradient by up to a quarter, or by 0.04 × 10²¹ V/m² where it is small.", "Where the asymmetry is near 1, Vzz's sign and axis say little."]}, "run_times": {"this_property": ["r²SCAN single point with electric field gradients (12 atoms, 864 k-points): 12 s on 16 vCPUs (AMD EPYC).", "r²SCAN single point with electric field gradients (12 atoms, 400 k-points): 21 s on 4 vCPUs (AMD EPYC).", "r²SCAN single point (12 atoms, 400 k-points): 35 s on 4 vCPUs (AMD EPYC).", "Together these used 6.9 vCPU-minutes."]}}